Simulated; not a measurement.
{"material": "amorphous SiO₂/largely crystalline HfO₂ with an oxide layer of 75% Cs and 25% Pb", "family": "dipole layers between amorphous silica and largely crystalline hafnia", "design": {"dopant": "Cs", "codopant": "Pb", "share": 25}, "added_cations_1e14_per_cm2": {"Cs": 5.44, "Pb": 1.81}, "method": "Learned potentials made this structure. NEP89 quenched the two films, and PET-MAD relaxed them, and then, with every mass set to 25 u, melted the middle of the stack at 5000 K, held it at 3200 K for 4.5 ps, cooled it to 1400 K in 9 ps and then to 100 K, and relaxed it. r²SCAN at 500 eV (PAW, Γ point, dipole correction) then relaxed it for up to 12 steps, towards 0.12 eV/Å. Atoms tagged 0 stayed where the potentials put them, and those tagged 2 moved as one body. The undoped stacks' and crystalline oxides' values were calculated beforehand in the DFT code, with the same PAW files. A threshold shift is the vacuum step of a blank, which is the same stack with a layer of HfO₂, less this stack's.", "check_against_measurements": "This method missed its check: for six elements, differences between mean shifts were 0.32 V off, where 0.25 was allowed and predicting no change gives 0.44. That supports a large change's direction, and not its size. The other quantities are unchecked. No measured shift was compared for Cs. No measured shift was compared for Pb.", "limits": "There is no silicon channel, gate metal or fixed charge, and the layer was put at the interface by hand. The potentials have no explicit long-range electrostatics. PET-MAD's energies favour large dipoles more than r²SCAN's do, so it probably exaggerates differences between layers. The slab's free faces can set its gap. The melt's height is fixed by an assumed volume for each oxide, which the added thickness mostly repeats.", "note": "This is one small glass. Its step scatters from glass to glass by 0.6 to 1.2 V, depending on the layer, so only the mean of many is a prediction. A state's shares are as the DFT code divides it among the atoms, and another division would give other shares.", "zero_of_the_shifts": "The blank only adds HfO₂ to HfO₂, which should shift nothing, yet its vacuum step lies 0.26 ± 0.05 V from that of the stack with no layer, for an unknown cause. So the zero of these shifts is unsure by about that much, and those from the blank were mostly more negative than the measured ones.", "threshold_shift_of_all_cells_V": {"mean": -2.036, "standard_error": 0.105, "cells": 127, "mean_from_the_stack_with_no_layer": -1.767}, "r2SCAN": {"vacuum_step_hafnia_less_silica_eV": 1.133, "slab_gap_eV": 2.956, "highest_filled_state_shares": {"O": 0.94, "Si": 0.0, "Hf": 0.05, "Cs": 0.01, "Pb": 0.01}, "lowest_empty_state_shares": {"O": 0.69, "Si": 0.27, "Hf": 0.0, "Cs": 0.03, "Pb": 0.0}, "threshold_shift_V": -2.974, "largest_force_left_eV_per_angstrom": 0.115, "dopants": {"Cs": {"effective_coordination_number": 4.96, "oxygen_bond_angstrom": 3.102, "share_of_its_oxygens_on_Si": 0.52, "share_of_its_oxygens_on_Hf": 0.56}, "Pb": {"effective_coordination_number": 2.95, "oxygen_bond_angstrom": 2.269, "share_of_its_oxygens_on_Si": 0.14, "share_of_its_oxygens_on_Hf": 1.0}}, "Si_O_Si_bridges": 46, "oxygens_on_one_Si": 4, "O_O_bonds": 0}, "structure_from_the_learned_potentials": {"cell_angstrom": [10.5, 10.5, 31.0], "elements": "O Si O Si O O Si Si O Si O Si O O O O Si O O O O Si Si O O O Si O O O O O Si O O O O Si O O O O Si O O Si Si Si O O O Si O O Si O O O O O O Si Si O O O O O Si Si Si Si O Hf O O Hf O O O Hf Hf O O O Hf O Hf O Hf O O Hf O O O O Hf O O O O O Hf Hf O O Hf Hf O O Hf Hf O Hf O O Hf O O O O O O O O Hf O Hf O Hf O O O O O O Hf O O O Hf Hf Hf Cs Cs O O Cs O O Pb Cs Cs Pb Cs O", "tags": "0011100001111100010101111001100101010111011010111111001101100000000000111122222221121211112122221211111121212222222221211112222111221212111121111111111111111", "positions_angstrom": [[10.264, 2.8, 5.692], [2.263, 7.018, 7.237], [5.178, 3.503, 13.273], [4.836, 7.412, 14.687], [3.595, 9.351, 9.916], [3.798, 2.827, 8.482], [10.419, 5.594, 7.732], [8.931, 3.667, 6.201], [3.517, 6.931, 6.234], [6.292, 3.578, 12.102], [4.468, 1.163, 10.397], [4.067, 2.699, 10.091], [7.63, 2.609, 12.175], [4.731, 8.465, 13.399], [2.628, 7.058, 8.817], [5.298, 7.05, 8.057], [6.586, 6.3, 8.65], [0.655, 9.982, 13.969], [7.691, 7.498, 8.715], [8.816, 6.542, 10.881], [1.378, 5.684, 7.054], [0.636, 0.548, 12.826], [5.247, 8.154, 11.915], [9.154, 2.396, 10.158], [0.84, 0.101, 11.262], [4.754, 1.205, 6.54], [3.985, 2.627, 6.877], [5.76, 9.504, 11.147], [1.731, 1.778, 12.977], [5.816, 10.239, 8.511], [1.142, 0.468, 6.323], [6.677, 7.434, 12.138], [9.658, 3.0, 8.762], [2.656, 3.084, 10.824], [2.437, 2.69, 6.329], [2.562, 4.3, 13.098], [10.167, 6.987, 8.509], [7.319, 6.174, 11.393], [5.393, 3.452, 10.729], [3.936, 8.157, 15.795], [7.506, 3.908, 5.415], [1.504, 8.16, 10.785], [4.953, 10.22, 9.935], [3.308, 9.922, 7.633], [9.647, 1.276, 12.701], [5.055, 7.336, 6.47], [0.624, 9.439, 10.203], [9.072, 7.508, 9.564], [6.384, 5.798, 10.137], [6.267, 7.498, 15.433], [9.567, 8.931, 10.141], [3.952, 4.34, 14.071], [1.452, 8.335, 6.729], [1.031, 9.946, 8.729], [2.978, 7.891, 10.142], [0.115, 3.546, 11.973], [5.306, 8.948, 6.247], [4.358, 5.954, 14.136], [7.148, 4.947, 12.374], [5.923, 6.235, 5.605], [10.247, 4.506, 8.915], [1.723, 9.815, 7.307], [6.281, 4.722, 6.176], [6.855, 5.044, 7.665], [4.933, 3.802, 6.248], [8.547, 2.899, 7.584], [9.44, 5.187, 6.511], [0.447, 2.175, 8.177], [0.943, 2.064, 6.608], [4.836, 10.209, 7.205], [1.754, 3.207, 12.195], [9.253, 2.54, 11.774], [1.831, 5.323, 19.5], [2.221, 1.157, 21.509], [0.515, 6.329, 25.522], [0.51, 8.771, 25.583], [9.264, 2.383, 25.16], [2.261, 6.378, 23.563], [4.01, 6.328, 25.52], [2.262, 1.131, 23.579], [2.261, 7.624, 25.152], [9.327, 1.25, 21.456], [1.707, 6.596, 16.754], [9.261, 9.103, 23.77], [6.303, 10.488, 16.004], [5.764, 2.383, 25.161], [3.767, 10.266, 21.948], [2.129, 6.23, 21.303], [9.128, 6.214, 17.018], [5.807, 8.954, 16.902], [5.758, 6.382, 23.562], [9.288, 10.402, 19.91], [0.514, 4.966, 24.045], [2.262, 3.849, 23.764], [7.512, 8.771, 25.585], [0.512, 3.528, 25.58], [3.72, 2.392, 21.346], [9.262, 7.627, 25.153], [5.707, 3.864, 20.451], [0.525, 5.073, 21.958], [5.635, 8.178, 20.663], [7.581, 5.33, 21.922], [7.76, 2.362, 21.161], [9.395, 6.22, 21.473], [4.012, 10.218, 24.061], [10.462, 8.047, 18.619], [9.264, 6.379, 23.566], [0.381, 5.708, 17.93], [7.513, 10.219, 24.063], [5.763, 3.854, 23.766], [7.513, 1.086, 25.538], [2.262, 2.381, 25.161], [0.512, 10.218, 24.062], [9.266, 3.849, 23.762], [7.515, 4.965, 24.042], [0.515, 1.084, 25.538], [4.01, 8.769, 25.581], [0.523, 9.094, 20.239], [4.013, 1.083, 25.537], [6.639, 6.116, 19.108], [3.979, 5.557, 21.761], [0.314, 3.754, 17.648], [2.612, 7.924, 20.257], [5.763, 9.107, 23.774], [7.516, 3.528, 25.576], [5.762, 1.135, 23.579], [5.761, 7.625, 25.152], [7.354, 8.868, 18.239], [8.322, 7.061, 18.584], [0.494, 10.366, 21.985], [4.012, 4.965, 24.044], [2.261, 9.104, 23.77], [8.422, 7.824, 20.593], [9.263, 1.13, 23.58], [9.481, 5.618, 19.564], [7.51, 6.331, 25.516], [0.454, 7.577, 21.519], [4.038, 9.336, 20.175], [2.091, 10.431, 19.832], [5.731, 0.445, 20.109], [4.011, 3.526, 25.577], [5.725, 2.062, 21.367], [7.233, 9.463, 20.342], [5.886, 5.764, 20.976], [7.904, 9.651, 13.733], [4.252, 5.362, 17.576], [4.1, 7.256, 11.152], [7.693, 10.348, 22.014], [7.744, 3.415, 18.346], [4.25, 9.276, 18.151], [0.543, 2.244, 20.849], [2.097, 8.676, 17.058], [3.795, 0.876, 14.9], [9.582, 0.414, 16.938], [1.823, 3.079, 19.047], [0.936, 6.909, 13.779], [3.729, 3.674, 15.454]]}, "structure_after_r2SCAN": {"cell_angstrom": [10.5, 10.5, 31.0], "elements": "O Si O Si O O Si Si O Si O Si O O O O Si O O O O Si Si O O O Si O O O O O Si O O O O Si O O O O Si O O Si Si Si O O O Si O O Si O O O O O O Si Si O O O O O Si Si Si Si O Hf O O Hf O O O Hf Hf O O O Hf O Hf O Hf O O Hf O O O O Hf O O O O O Hf Hf O O Hf Hf O O Hf Hf O Hf O O Hf O O O O O O O O Hf O Hf O Hf O O O O O O Hf O O O Hf Hf Hf Cs Cs O O Cs O O Pb Cs Cs Pb Cs O", "tags": "0011100001111100010101111001100101010111011010111111001101100000000000111122222221121211112122221211111121212222222221211112222111221212111121111111111111111", "positions_angstrom": [[10.264, 2.8, 5.692], [2.263, 7.018, 7.237], [5.185, 3.469, 13.256], [4.57, 7.304, 14.782], [3.601, 9.327, 9.882], [3.798, 2.827, 8.482], [10.419, 5.594, 7.732], [8.931, 3.667, 6.201], [3.517, 6.931, 6.234], [6.276, 3.569, 12.08], [4.513, 1.144, 10.387], [4.055, 2.664, 10.099], [7.598, 2.571, 12.136], [4.625, 8.387, 13.486], [2.628, 7.058, 8.817], [5.298, 7.05, 8.057], [6.586, 6.3, 8.65], [0.623, 9.826, 13.892], [7.691, 7.498, 8.715], [8.785, 6.549, 10.876], [1.378, 5.684, 7.054], [0.574, 0.452, 12.822], [5.197, 8.108, 12.017], [9.129, 2.369, 10.132], [0.821, 0.125, 11.225], [4.754, 1.205, 6.54], [3.985, 2.627, 6.877], [5.698, 9.462, 11.215], [1.674, 1.68, 13.026], [5.816, 10.239, 8.511], [1.142, 0.468, 6.323], [6.644, 7.412, 12.22], [9.658, 3.0, 8.762], [2.627, 2.958, 10.827], [2.437, 2.69, 6.329], [2.534, 4.198, 13.065], [10.167, 6.987, 8.509], [7.289, 6.195, 11.411], [5.362, 3.463, 10.707], [3.48, 7.89, 15.813], [7.506, 3.908, 5.415], [1.49, 8.164, 10.772], [4.963, 10.183, 9.959], [3.308, 9.922, 7.633], [9.573, 1.173, 12.677], [5.055, 7.336, 6.47], [0.609, 9.44, 10.201], [9.067, 7.511, 9.571], [6.354, 5.831, 10.141], [5.93, 7.421, 15.636], [9.557, 8.939, 10.115], [3.909, 4.233, 14.053], [1.452, 8.335, 6.729], [1.031, 9.946, 8.729], [2.971, 7.883, 10.16], [0.093, 3.436, 11.956], [5.306, 8.948, 6.247], [4.249, 5.853, 14.101], [7.172, 4.913, 12.326], [5.923, 6.235, 5.605], [10.247, 4.506, 8.915], [1.723, 9.815, 7.307], [6.281, 4.722, 6.176], [6.855, 5.044, 7.665], [4.933, 3.802, 6.248], [8.547, 2.899, 7.584], [9.44, 5.187, 6.511], [0.447, 2.175, 8.177], [0.943, 2.064, 6.608], [4.836, 10.209, 7.205], [1.726, 3.086, 12.209], [9.228, 2.455, 11.76], [1.255, 4.718, 19.861], [1.623, 0.479, 21.884], [-0.094, 5.628, 25.895], [-0.1, 8.07, 25.956], [8.655, 1.682, 25.534], [1.651, 5.678, 23.936], [3.401, 5.627, 25.893], [1.652, 0.43, 23.952], [1.651, 6.924, 25.525], [8.721, 0.535, 21.838], [1.216, 6.044, 17.076], [8.652, 8.402, 24.143], [5.62, 10.28, 16.662], [5.154, 1.682, 25.534], [3.18, 9.58, 22.317], [1.52, 5.553, 21.72], [8.551, 5.616, 17.373], [5.212, 8.561, 17.235], [5.149, 5.682, 23.936], [8.681, 9.687, 20.289], [-0.096, 4.265, 24.418], [1.652, 3.148, 24.137], [6.903, 8.07, 25.958], [-0.097, 2.827, 25.953], [3.128, 1.69, 21.701], [8.652, 6.926, 25.527], [5.119, 3.12, 20.868], [-0.081, 4.373, 22.311], [5.033, 7.464, 21.017], [6.979, 4.623, 22.285], [7.15, 1.612, 21.475], [8.786, 5.512, 21.839], [3.402, 9.517, 24.434], [9.992, 7.429, 18.951], [8.655, 5.678, 23.939], [-0.169, 5.171, 18.262], [6.904, 9.518, 24.437], [5.154, 3.153, 24.139], [6.904, 0.385, 25.911], [1.653, 1.68, 25.534], [-0.098, 9.517, 24.435], [8.656, 3.148, 24.135], [6.906, 4.264, 24.416], [-0.094, 0.383, 25.911], [3.401, 8.068, 25.955], [-0.011, 8.392, 20.637], [3.404, 0.382, 25.91], [6.01, 5.344, 19.456], [3.367, 4.852, 22.134], [-0.157, 3.229, 17.896], [1.994, 7.271, 20.711], [5.154, 8.406, 24.147], [6.906, 2.827, 25.949], [5.153, 0.434, 23.952], [5.152, 6.924, 25.525], [6.71, 8.18, 18.57], [7.639, 6.32, 18.951], [-0.095, 9.668, 22.345], [3.402, 4.264, 24.418], [1.652, 8.403, 24.144], [7.8, 7.104, 20.918], [8.653, 0.429, 23.953], [8.911, 4.971, 19.89], [6.901, 5.63, 25.889], [-0.177, 6.875, 21.893], [3.458, 8.638, 20.56], [1.536, 9.761, 20.187], [5.102, -0.298, 20.438], [3.402, 2.825, 25.95], [5.121, 1.301, 21.756], [6.642, 8.753, 20.708], [5.268, 5.014, 21.363], [6.969, 10.54, 14.053], [3.69, 4.814, 17.852], [4.071, 7.241, 11.178], [7.059, 9.638, 22.378], [7.187, 2.672, 18.716], [3.601, 8.435, 18.479], [-0.076, 1.546, 21.223], [1.562, 8.114, 17.406], [2.841, 0.85, 15.824], [8.85, -0.56, 17.442], [1.186, 2.505, 19.459], [0.843, 6.816, 13.954], [3.668, 3.508, 15.402]]}, "run_times": ["melt and quench of 2 cells with the learned potential PET-MAD, 64 runs (157 atoms): 2,016 to 4,639 s each on 4 vCPUs (AMD EPYC, Intel Xeon).", "r²SCAN relaxation, 127 runs (157 atoms): 111 to 1,214 s each on 16 vCPUs (AMD EPYC, Intel Xeon).", "HSE06 single point, 4 runs (157 atoms): 427 to 659 s each on 16 vCPUs (AMD EPYC)."]}